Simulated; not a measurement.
{"series": "on amorphous SiO₂ with 4.1 OH per nm²: first MOCl₃ binds at O–H and loses Cl as HCl; and in this step the grafted group loses Cl as HCl to another O–H", "what_changes": "the central atom M", "about": "These values are gathered from the members' own records, and the series may have further members that aren't given here. A pair of members is compared in the methods that have both. The methods disagree on it if two put it in opposite orders, each by more than any stated margin, and it's otherwise too close to tell if one is within that margin. Signs are counted likewise. A percentage is null where the mean size is within the margin. Agreement between methods doesn't show that they're right.", "quantities": [{"quantity": "the barrier from the lowest earlier minimum on the surface to the saddle, in eV", "methods_and_checks": ["Plane-wave PAW DFT on slabs in the DFT code, with no zero-point terms. A learned potential proposed the structures, r²SCAN+rVV10 converged them, and any other method is a single point on those. This sort of step missed our check against measurements. Against 4 measured apparent activation energies, of silanes with silica's OH and of water with Al–CH₃, with zero-point terms added, r²SCAN+rVV10 was off by 0.27 eV on average (31% of their mean size), and too low in 2. On the same structures the error was 0.26 eV (30%) in HSE06-D3(BJ), 0.28 eV (33%) in rev-vdW-DF2, 0.48 eV (56%) in RPBE. Of 5 differences over 0.3 eV between those cases, r²SCAN+rVV10 had the right sign in 3, and was off by 0.45 eV (55%) on average. One reference was measured in supercritical CO₂, and one is our slope through two measured rates. No barrier of a metal precursor, or on a nitride, was checked. As a rough test of energies, one molecule's ligand exchanges in r²SCAN+rVV10 released this share of a whole cycle's measured heat, which includes the film's condensation: 72% for Al₂O₃. RPBE has no dispersion term, so can put a state that dispersion binds, as it does a large adsorbed molecule, far too high. The methods' agreement is therefore also counted without it. A value “on a cluster” is a hybrid's on the slab, corrected to the named method on a cluster that is cut from it, and so isn't independent of that hybrid's."], "members": [{"member": "P", "note": "Its first exchange was kept to paired silanols, and so may be at another site than that exchange's own record has. It lies at whichever site of one amorphous patch its own search chose, so a difference from another member can be that of their sites.", "r²SCAN+rVV10": 1.92, "CCSD(T) on a cluster": 2.12, "HSE06-D3(BJ)": 2.0, "rev-vdW-DF2": 1.79, "RPBE": 2.04, "ωB97M-V": 2.07}, {"member": "V", "note": "Its first exchange was kept to paired silanols, and so may be at another site than that exchange's own record has. It lies at whichever site of one amorphous patch its own search chose, so a difference from another member can be that of their sites.", "r²SCAN+rVV10": 0.66, "HSE06-D3(BJ)": 0.74, "rev-vdW-DF2": 0.66, "RPBE": 0.91, "ωB97M-V": 0.83}], "agreement": {"margin": 0.03, "all methods but CCSD(T) on a cluster and RPBE": {"on_each_member's_sign": {"agree": 2, "disagree": 0}, "on_each_pair's_order": {"agree": 1, "disagree": 0}}, "all methods": {"on_each_member's_sign": {"agree": 2, "disagree": 0}, "on_each_pair's_order": {"agree": 1, "disagree": 0}}, "HSE06-D3(BJ) against r²SCAN+rVV10": {"on_each_member's_sign": {"agree": 2, "disagree": 0}, "on_each_pair's_order": {"agree": 1, "disagree": 0}, "mean_difference": 0.08, "mean_absolute_difference_as_percent_of_the_mean_size": 6.2, "mean_absolute_difference_in_changes_between_members_as_percent_of_their_mean_size": 0.0}, "rev-vdW-DF2 against r²SCAN+rVV10": {"on_each_member's_sign": {"agree": 2, "disagree": 0}, "on_each_pair's_order": {"agree": 1, "disagree": 0}, "mean_difference": -0.065, "mean_absolute_difference_as_percent_of_the_mean_size": 5.0, "mean_absolute_difference_in_changes_between_members_as_percent_of_their_mean_size": 10.3}, "ωB97M-V against r²SCAN+rVV10": {"on_each_member's_sign": {"agree": 2, "disagree": 0}, "on_each_pair's_order": {"agree": 1, "disagree": 0}, "mean_difference": 0.16, "mean_absolute_difference_as_percent_of_the_mean_size": 12.4, "mean_absolute_difference_in_changes_between_members_as_percent_of_their_mean_size": 1.6}, "RPBE against r²SCAN+rVV10": {"on_each_member's_sign": {"agree": 2, "disagree": 0}, "on_each_pair's_order": {"agree": 1, "disagree": 0}, "mean_difference": 0.185, "mean_absolute_difference_as_percent_of_the_mean_size": 14.3, "mean_absolute_difference_in_changes_between_members_as_percent_of_their_mean_size": 10.3}}}, {"quantity": "the largest rise on the whole way from the reactants to the products, any desorption included, in eV", "methods_and_checks": ["Plane-wave PAW DFT on slabs in the DFT code, with no zero-point terms. A learned potential proposed the structures, r²SCAN+rVV10 converged them, and any other method is a single point on those. This sort of step missed our check against measurements. Against 4 measured apparent activation energies, of silanes with silica's OH and of water with Al–CH₃, with zero-point terms added, r²SCAN+rVV10 was off by 0.27 eV on average (31% of their mean size), and too low in 2. On the same structures the error was 0.26 eV (30%) in HSE06-D3(BJ), 0.28 eV (33%) in rev-vdW-DF2, 0.48 eV (56%) in RPBE. Of 5 differences over 0.3 eV between those cases, r²SCAN+rVV10 had the right sign in 3, and was off by 0.45 eV (55%) on average. One reference was measured in supercritical CO₂, and one is our slope through two measured rates. No barrier of a metal precursor, or on a nitride, was checked. As a rough test of energies, one molecule's ligand exchanges in r²SCAN+rVV10 released this share of a whole cycle's measured heat, which includes the film's condensation: 72% for Al₂O₃. RPBE has no dispersion term, so can put a state that dispersion binds, as it does a large adsorbed molecule, far too high. The methods' agreement is therefore also counted without it. A value “on a cluster” is a hybrid's on the slab, corrected to the named method on a cluster that is cut from it, and so isn't independent of that hybrid's."], "members": [{"member": "P", "note": "Its first exchange was kept to paired silanols, and so may be at another site than that exchange's own record has. It lies at whichever site of one amorphous patch its own search chose, so a difference from another member can be that of their sites.", "r²SCAN+rVV10": 1.92, "CCSD(T) on a cluster": 2.12, "HSE06-D3(BJ)": 2.0, "rev-vdW-DF2": 1.79, "RPBE": 2.04, "ωB97M-V": 2.07}, {"member": "V", "note": "Its first exchange was kept to paired silanols, and so may be at another site than that exchange's own record has. It lies at whichever site of one amorphous patch its own search chose, so a difference from another member can be that of their sites.", "r²SCAN+rVV10": 0.73, "HSE06-D3(BJ)": 0.75, "rev-vdW-DF2": 0.66, "RPBE": 0.91, "ωB97M-V": 0.83}], "agreement": {"margin": 0.03, "all methods but CCSD(T) on a cluster and RPBE": {"on_each_member's_sign": {"agree": 2, "disagree": 0}, "on_each_pair's_order": {"agree": 1, "disagree": 0}}, "all methods": {"on_each_member's_sign": {"agree": 2, "disagree": 0}, "on_each_pair's_order": {"agree": 1, "disagree": 0}}, "HSE06-D3(BJ) against r²SCAN+rVV10": {"on_each_member's_sign": {"agree": 2, "disagree": 0}, "on_each_pair's_order": {"agree": 1, "disagree": 0}, "mean_difference": 0.05, "mean_absolute_difference_as_percent_of_the_mean_size": 3.8, "mean_absolute_difference_in_changes_between_members_as_percent_of_their_mean_size": 5.0}, "rev-vdW-DF2 against r²SCAN+rVV10": {"on_each_member's_sign": {"agree": 2, "disagree": 0}, "on_each_pair's_order": {"agree": 1, "disagree": 0}, "mean_difference": -0.1, "mean_absolute_difference_as_percent_of_the_mean_size": 7.5, "mean_absolute_difference_in_changes_between_members_as_percent_of_their_mean_size": 5.0}, "ωB97M-V against r²SCAN+rVV10": {"on_each_member's_sign": {"agree": 2, "disagree": 0}, "on_each_pair's_order": {"agree": 1, "disagree": 0}, "mean_difference": 0.125, "mean_absolute_difference_as_percent_of_the_mean_size": 9.4, "mean_absolute_difference_in_changes_between_members_as_percent_of_their_mean_size": 4.2}, "RPBE against r²SCAN+rVV10": {"on_each_member's_sign": {"agree": 2, "disagree": 0}, "on_each_pair's_order": {"agree": 1, "disagree": 0}, "mean_difference": 0.15, "mean_absolute_difference_as_percent_of_the_mean_size": 11.3, "mean_absolute_difference_in_changes_between_members_as_percent_of_their_mean_size": 5.0}}}, {"quantity": "the reaction energy, in eV", "methods_and_checks": ["Plane-wave PAW DFT on slabs in the DFT code, with no zero-point terms. A learned potential proposed the structures, r²SCAN+rVV10 converged them, and any other method is a single point on those. This sort of step missed our check against measurements. Against 4 measured apparent activation energies, of silanes with silica's OH and of water with Al–CH₃, with zero-point terms added, r²SCAN+rVV10 was off by 0.27 eV on average (31% of their mean size), and too low in 2. On the same structures the error was 0.26 eV (30%) in HSE06-D3(BJ), 0.28 eV (33%) in rev-vdW-DF2, 0.48 eV (56%) in RPBE. Of 5 differences over 0.3 eV between those cases, r²SCAN+rVV10 had the right sign in 3, and was off by 0.45 eV (55%) on average. One reference was measured in supercritical CO₂, and one is our slope through two measured rates. No barrier of a metal precursor, or on a nitride, was checked. As a rough test of energies, one molecule's ligand exchanges in r²SCAN+rVV10 released this share of a whole cycle's measured heat, which includes the film's condensation: 72% for Al₂O₃. RPBE has no dispersion term, so can put a state that dispersion binds, as it does a large adsorbed molecule, far too high. The methods' agreement is therefore also counted without it. A value “on a cluster” is a hybrid's on the slab, corrected to the named method on a cluster that is cut from it, and so isn't independent of that hybrid's."], "members": [{"member": "P", "note": "Its first exchange was kept to paired silanols, and so may be at another site than that exchange's own record has. It lies at whichever site of one amorphous patch its own search chose, so a difference from another member can be that of their sites.", "r²SCAN+rVV10": 0.21, "HSE06-D3(BJ)": 0.2, "rev-vdW-DF2": 0.22, "RPBE": 0.0, "ωB97M-V": 0.13}, {"member": "V", "note": "Its first exchange was kept to paired silanols, and so may be at another site than that exchange's own record has. It lies at whichever site of one amorphous patch its own search chose, so a difference from another member can be that of their sites.", "r²SCAN+rVV10": 0.64, "HSE06-D3(BJ)": 0.7, "rev-vdW-DF2": 0.63, "RPBE": 0.43, "ωB97M-V": 0.57}], "agreement": {"margin": 0.03, "all methods but RPBE": {"on_each_member's_sign": {"agree": 2, "disagree": 0}, "on_each_pair's_order": {"agree": 1, "disagree": 0}}, "all methods": {"on_each_member's_sign": {"agree": 1, "disagree": 0, "too_close_to_tell": 1}, "on_each_pair's_order": {"agree": 1, "disagree": 0}}, "HSE06-D3(BJ) against r²SCAN+rVV10": {"on_each_member's_sign": {"agree": 2, "disagree": 0}, "on_each_pair's_order": {"agree": 1, "disagree": 0}, "mean_difference": 0.025, "mean_absolute_difference_as_percent_of_the_mean_size": 8.2, "mean_absolute_difference_in_changes_between_members_as_percent_of_their_mean_size": 16.3}, "rev-vdW-DF2 against r²SCAN+rVV10": {"on_each_member's_sign": {"agree": 2, "disagree": 0}, "on_each_pair's_order": {"agree": 1, "disagree": 0}, "mean_difference": 0.0, "mean_absolute_difference_as_percent_of_the_mean_size": 2.4, "mean_absolute_difference_in_changes_between_members_as_percent_of_their_mean_size": 4.7}, "ωB97M-V against r²SCAN+rVV10": {"on_each_member's_sign": {"agree": 2, "disagree": 0}, "on_each_pair's_order": {"agree": 1, "disagree": 0}, "mean_difference": -0.075, "mean_absolute_difference_as_percent_of_the_mean_size": 17.6, "mean_absolute_difference_in_changes_between_members_as_percent_of_their_mean_size": 2.3}, "RPBE against r²SCAN+rVV10": {"on_each_member's_sign": {"agree": 1, "disagree": 0, "too_close_to_tell": 1}, "on_each_pair's_order": {"agree": 1, "disagree": 0}, "mean_difference": -0.21, "mean_absolute_difference_as_percent_of_the_mean_size": 49.4, "mean_absolute_difference_in_changes_between_members_as_percent_of_their_mean_size": 0.0}}}]}